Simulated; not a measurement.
{"formula": "Li4InSbO6", "space_group": "C2", "property": "refractive index and optical absorption", "method": {"name": "r²SCAN by independent particles, moved to HSE06's gap, without excitons, local fields, phonons or spin–orbit coupling", "program": "dft", "known_error": "In our tests on 54 crystals with direct gaps over 1.2 eV, it missed the refractive index measured below the gap by 3% on average, while Abbe numbers were about a quarter too high, and absorption near the edge was often only half the measured."}, "notes": ["If p, d or f levels of Sb form a band edge, spin–orbit coupling mixes them, which can brighten a weak or forbidden transition, though not one that parity forbids, and can shrink the spread between polarisations.", "The remaining notes are on the crystal's structure and ground state.", "The gap in r²SCAN is typically 20 to 30% too narrow, by our tests."], "values": {"refractive_index_at_long_wavelengths": 1.81, "electronic_permittivity": 3.29, "refractive_index_at_589_nm": 1.84, "refractive_index_at_589_nm_by_polarisation": {"perpendicular to the ab plane": 1.82, "along a": 1.85, "along b": 1.85}, "birefringence_at_long_wavelengths": 0.03, "birefringence_at_589_nm": 0.031, "abbe_number": 45, "onset_of_direct_absorption_at_1_per_μm_eV": 5.26, "onset_above_band_gap_eV": 0.41, "onset_of_direct_absorption_at_10_per_μm_eV": 5.78, "direct_absorption_at_589_nm_per_μm": 0, "efficiency_of_an_ideal_solar_cell_0.5_μm_thick_by_direct_absorption_percent": 0.0}, "structure": {"cell": {"a": 5.321, "b": 9.222, "c": 5.211, "beta": 109.87}, "sites": [["Li", "2a", 0, 0, 0], ["Li", "2a", 0, 0.3188, 0], ["Li", "2a", 0, 0.6411, 0], ["Li", "2b", 0, 0.155, 0.5], ["In", "2b", 0, 0.8214, 0.5], ["Sb", "2b", 0, 0.4877, 0.5], ["O", "4c", 0.2311, 0.4871, 0.2689], ["O", "4c", 0.2274, 0.6432, 0.7382], ["O", "4c", 0.2345, 0.3362, 0.7363]], "relaxed_in": "r²SCAN", "starting_structure": "a calculated one from the Open Quantum Materials Database"}, "ground_state": {"method": "r²SCAN", "program": "dft", "energy_above_hull_meV_per_atom": 0, "magnetic_order": "none"}, "notes_on_the_results": {"notes": ["Every transition is moved up by 1.02 eV, which makes the least direct gap 5.05 eV, as in HSE06. The band gap in HSE06 is 4.85 eV, and without phonons nothing is absorbed between the two.", "The transition across r²SCAN's least direct gap, at Γ, is weak: its Kane energy 2|p|²/m is 0.31 eV, as a mean over polarisations. The first transition at that point whose mean Kane energy is 1 eV or more lies 0.22 eV higher.", "Some polarisation reaches 1 per μm at 5.17 eV, and at 5.40 eV all of them do, a spread of 0.23 eV. The first polarisation lies at 51° from a and the last at 6° from a, 57° apart.", "Up to 12 eV, the mean ε₂, smoothed by 0.1 eV, has peaks of 2.1 at 6.9 eV and 5.1 at 10.4 eV.", "The onsets share the error of HSE06's gap. In our tests on crystals other than halides to which it gave 4 to 6 eV, HSE06 missed 14 measured band gaps by 0.4 eV on average, nearly always too narrow, and 28 edges of absorption by as much, either way."]}, "run_times": {"this_property": ["HSE06 single point with band energies (12 atoms, 36 k-points, bands at 4 k-points): 27 s on 16 vCPUs (Intel Xeon).", "r²SCAN single point with independent-particle optics (12 atoms, 135 k-points, 68 bands, k·p interpolation between the k-points): 79 s on 4 vCPUs (Intel Xeon).", "r²SCAN single point with independent-particle optics (12 atoms, 135 k-points, 1 k-point for the optics, 19 empty bands): 36 s on 4 vCPUs (Intel Xeon).", "Together these used 15 vCPU-minutes."]}}